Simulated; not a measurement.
{"property": "capture of carriers at a defect's level", "host": "monoclinic HfO₂", "formula": "HfO2", "space_group": "P2_1/c", "defect": "Ca on a site of Hf next to La on a site of Hf", "symbol": "Ca_Hf–La_Hf", "level": "(-1/-2)", "method": "Every value is calculated by DFT, and not measured, in our plane-wave PAW DFT code. Each is under its method's name: the screened hybrid HSE06; DD-r²SCAN, which is r²SCAN with a share of 1/ε∞ = 0.22 of unscreened exact exchange; the middle-range hybrid HISS; or plain r²SCAN, whose gap is too narrow. The cell has 144 sites, on r²SCAN's lattice, with one mean-value k-point and smooth cutoffs centred on 510 eV (HSE06 and HISS) and 540 eV (DD-r²SCAN and r²SCAN). Each charge's start came from a search of many sites, shapes and spins in r²SCAN and HSE06, on an earlier build. HSE06 relaxed those starts. To find two states that a downhill path joins, one charge's structure is then given the other charge and relaxed. Each method relaxed both states at those spins, and followed each along the line through the minima, with closed shells kept unpolarised. Lower electronic states were searched for at both minima's structures, and not at the other points. The points take a looser SCF tolerance than the default, which moved a test's energy by under 0.2 meV. Where the carrier leaves its orbital on the defect, the difference of the two curves is extended as a straight line. Levels have Kumagai and Oba's correction (Phys. Rev. B 89, 195205), and count from that method's own band edges. The ions beyond the cell are added, as a second vibration that a point charge displaces, to the relaxation energies, Huang–Rhys factors, light, barriers and cross-sections. Cross-sections follow Alkauskas, Yan and Van de Walle (Phys. Rev. B 90, 075202), on each method's anharmonic curves. All take HSE06's electron–phonon coupling with the bands within 26 meV of the edge, uncorrected for the cell's charge, and a point charge's Sommerfeld factor at HSE06's harmonic mean mass. That analysis is by our own code. There is no spin–orbit coupling, dispersion term, vibrational entropy or narrowing of the gap by vibrations.", "lab_check": {"result": "This kind missed most of the marks that were set before it was compared with measurements. Only its levels passed. The figures are HSE06's, mostly for Si, Ge and GaN, and no gate oxide or silicon nitride was checked.", "levels": "Passed in HSE06 and DD-r²SCAN, and missed in the other two. 55 of 57 were found, and missed by 0.13 eV on average (10% of the gap), and by up to 0.67. DD-r²SCAN's missed by 0.13, HISS's by 0.18 and r²SCAN's by 0.28. Differences within a host missed by 0.14 eV, which is 90% of their mean size, though those over 0.2 eV had the right sign in 93% of pairs. The only three in oxides (Ga₂O₃ and ZnO) were all about 0.4 eV too shallow (34 to 71% of their depth). HSE06's gaps of GaN and AlN are 8% too narrow, and the other hybrids' 5 to 16% too wide. Oxides' gaps may be further off.", "relaxation_energies": "Missed. 20 were too large by 0.17 eV on average (53% of the measured mean), as an offset and not a factor, and the other hybrids' were larger still. In GaN about 0.07 eV of that comes from how the measured ones are defined. Changes within a host were good to 28%, and those over 0.1 eV had the right sign in 96% of pairs. Ten phonon energies were 37% too low, largely as they leave out the ions beyond the cell.", "light": "Missed. All 16 energies were too low, by 0.45 eV on average (17%; DD-r²SCAN's missed by 12% and HISS's by 11%) and by up to 1.3 in ZnO, though changes over 0.2 eV within a host all had the right sign. Ten widths in GaN were within 11% on average, but their order was unreliable.", "cross_sections": "Missed badly. 30 of 44 got a value. The 16 that release under three times their relaxation energy were off by a median factor of 10, and by up to 10⁵. The other 14 were off by a median factor of about 6,000, and by up to 10¹⁰ or more, nearly all too low, as were all 7 at attractive centres.", "barriers": "Missed. The cross-sections' own had a value for only 11, which missed by 0.02 eV on average, or as much as their size. Of the 16 classical barriers on the curves, 8 were under 0.1 eV, and the rest were 0.12 to 2.3 eV. So a high barrier or a small cross-section here doesn't show that the real capture is slow."}, "known_error": "A random sample, of 69 levels of 25 defects, was repeated in HSE06 in a cell about twice as large, at one k-point. In gaps over 2 eV the levels moved by 0.3% of the gap on average, the relaxation energies by 1.5% of their mean and the barriers by 5% of theirs. In narrower gaps those were 1.3%, 7% and 27%, the last mostly in a few cases. Cross-sections typically moved under twofold, but at worst by over 10⁵ (in Ge). By the later, fuller set of those repeats, about one in nine distances between the minima, and one in seven Huang–Rhys factors, moved by 10% or more. Searching 26 crossings in all coordinates changed their barriers by about 20% of their mean, and lowered 5 by over 0.1 eV. In a small cell, VASP's HSE06 repeated 172 sums of the two relaxation energies to 0.3% of their mean in the wider gaps, and to 0.5% in the narrower. In one more it ended in another electronic state, and was 55% higher. A barrier that rests on an extended curve is rough. Searching 61 defects again, with three times the random moves, found a lower state at 7 of their 183 stable charges (4%).", "definitions": "Q is the mass-weighted distance along the straight line from the higher charge's minimum (x = 0) to the lower's (x = 1). A charge's relaxation energy is its energy at the other's structure above its own minimum. Its phonon energy is from the cell's curvature along Q about that minimum, and its Huang–Rhys factor counts the phonons in its relaxation. A barrier on the curves is the least classical energy at which the two states meet, with the carrier at its band's edge. Tunnelling or a crossing off the line can make a real activation energy far lower, and a repulsive centre's field adds to it. Marcus's is (released − λ)²/4λ, for the mean relaxation energy λ, where the two are within twofold. A capture is inverted if it releases more than the final charge's relaxation energy. Light's energies are vertical ones, between the level and that band's edge. They're given where they lie in the gap and both charges keep the carrier on the defect, and don't show that it glows. A width is at half height, for a Gaussian. It takes one vibration along the line for all those in the cell, and so is narrower than they would give wherever soft and stiff ones both take part. A cross-section is for direct capture by many phonons alone, into one final structure, and is the coefficient over √(3kT/m), with the density-of-states mass. It leaves out capture through excited or hydrogen-like states, other vibrations, Auger capture and light, so a real one can be far larger. The carrier is taken to be in its band, though many oxides trap holes by themselves. A host's atom between the sites, with an empty site beside it, has sometimes just swung aside by about 1 Å, with its bonds whole. A small v is a vacancy.", "notes_with_values_in_HSE06_unless_they_name_another_method": ["In this host HSE06 traps a hole with no defect, about 0.11 eV from its band's edge. So a defect binds one only by as much as its level is deeper than that.", "Some of these results are doubtful; see the notes after them."], "band_gap_eV": {"HSE06": 5.72, "DD-r²SCAN": 6.58, "HISS": 6.58, "r²SCAN": 4.59}, "level_above_valence_band_eV": {"HSE06": 1.59, "DD-r²SCAN": 1.88, "HISS": 2.19, "r²SCAN": 0.6}, "distance_between_the_minima_u½Å": {"HSE06": 4.11, "DD-r²SCAN": 4.23, "HISS": 4.43, "r²SCAN": 4.29}, "longest_move_of_an_atom_Å": {"HSE06": 0.42, "DD-r²SCAN": 0.42, "HISS": 0.44, "r²SCAN": 0.43}, "part_of_each_relaxation_energy_from_ions_beyond_the_cell_eV": 0.28, "states": [{"charge": -1, "net_spin_μB": 0, "structure_in_HSE06": "One Ca lies 0.35 Å from a 7-fold site of Hf, with 7 O at 2.15 to 2.55 Å. One La lies 0.37 Å from a 7-fold site of Hf, with 8 O at 2.22 to 3.13 Å. Those two atoms are 3.80 Å apart. Of the host's other atoms, these have drawn together: O–Hf from 3.57 to 2.76 Å and O–O from 2.53 to 1.46 Å.", "relaxation_energy_eV": {"HSE06": 2.12, "DD-r²SCAN": 2.26, "HISS": 2.82, "r²SCAN": 1.03}, "phonon_energy_meV": {"HSE06": 58, "DD-r²SCAN": 56, "HISS": 58, "r²SCAN": 51}, "Huang_Rhys_factor": {"HSE06": 35.0, "DD-r²SCAN": 39.0, "HISS": 47.0, "r²SCAN": 18.0}}, {"charge": -2, "net_spin_μB": 1, "structure_in_HSE06": "One Ca lies on a 7-fold site of Hf, with 7 O at 2.18 to 2.53 Å. One La lies on a 7-fold site of Hf, with 7 O at 2.24 to 2.47 Å. Those two atoms are 3.84 Å apart.", "relaxation_energy_eV": {"HSE06": 4.19, "DD-r²SCAN": 4.3, "HISS": 4.61, "r²SCAN": 3.83}, "phonon_energy_meV": {"HSE06": 34, "DD-r²SCAN": 33, "HISS": 32, "r²SCAN": 29}, "Huang_Rhys_factor": {"HSE06": 120.0, "DD-r²SCAN": 130.0, "HISS": 140.0, "r²SCAN": 120.0}}], "electron_capture": {"reaction": "Ca_Hf–La_Hf(-1) + e⁻ → Ca_Hf–La_Hf(-2)", "centre": "repulsive", "energy_released_eV": {"HSE06": 4.13, "DD-r²SCAN": 4.7, "HISS": 4.39, "r²SCAN": 3.99}, "barrier_rests_on_an_extended_curve_in": "DD-r²SCAN", "barrier_on_the_curves_eV": {"HSE06": 0.0, "DD-r²SCAN": 0.01, "HISS": 0.0, "r²SCAN": 0.0}, "Marcus's_barrier_eV": {"HSE06": 0.08, "DD-r²SCAN": 0.15, "HISS": 0.03}, "emitted_light_eV": {"DD-r²SCAN": 0.39, "r²SCAN": 0.15}, "no_cross_section": "No usable electron–phonon coupling was obtained."}, "hole_capture": {"reaction": "Ca_Hf–La_Hf(-2) + h⁺ → Ca_Hf–La_Hf(-1)", "centre": "attractive", "energy_released_eV": {"HSE06": 1.59, "DD-r²SCAN": 1.88, "HISS": 2.19, "r²SCAN": 0.6}, "barrier_on_the_curves_eV": {"DD-r²SCAN": 0.06}, "Marcus's_barrier_eV": {"HSE06": 0.19, "DD-r²SCAN": 0.15, "HISS": 0.16}, "absorbed_light_that_frees_the_carrier_eV": {"DD-r²SCAN": 6.19, "r²SCAN": 4.43}, "doubts_on_the_cross_section": "The coupling along the line is very weak, as it is where symmetry forbids it, so other vibrations, or a band just past the edge, may carry the capture. An attractive centre often captures much faster through its hydrogen-like states.", "direct_multiphonon_cross_section_at_300_K_cm²": {"HSE06": 2.4e-16, "DD-r²SCAN": 2.5e-15, "HISS": 4e-16, "r²SCAN": 2.3e-17}, "its_range_among_the_hybrids_in_decades": 1.0, "in_HSE06": {"coupling_eV_per_u½Å": 0.0025, "coupling_taken_at": "Ca_Hf–La_Hf(-1)", "Sommerfeld_factor_at_300_K": 30.0, "coefficient_at_300_K_cm³_per_s": 1.6e-09, "cross_section_cm²": {"150 K": 1e-16, "450 K": 3.8e-16}, "its_activation_energy_near_300_K_eV": 0.03}}, "agreement_between_methods": {"the_level_lies": {"in the gap's lower half": "HSE06, DD-r²SCAN, HISS and r²SCAN"}, "the_lower_barrier_on_the_curves_is": {"the electron's": "HSE06, HISS and r²SCAN", "neither, within 0.05 eV or both too high": "DD-r²SCAN"}, "the_electron's_capture_is": {"not inverted": "HSE06 and HISS", "inverted": "DD-r²SCAN and r²SCAN"}, "the_hole's_capture_is": {"not inverted": "HSE06, DD-r²SCAN, HISS and r²SCAN"}, "range_of_λ_among_the_hybrids_as_percent_of_its_mean": 17}, "atoms_in_HSE06": {"orbital_that_takes_the_carrier": "By Löwdin's projections at x = 0.5 and one k-point, which can make like atoms differ, it has 43% on O2 (mostly p) and 39% on O13 (mostly p), and 2% on the half of the atoms that is furthest from the defect.", "bonds_and_near_distances_that_change_most_Å_from_-1_to_-2": ["O2–O13 1.464 → 2.137", "O6–La1 3.129 → 3.434", "O2–La1 2.578 → 2.283", "Hf2–O13 2.420 → 2.164", "O2–Hf1 2.764 → 2.922", "O12–La1 2.546 → 2.468"], "columns": "atom | place at x = 0, in Å from the defect's middle | move to x = 1, in Å | moments at x = 0 and 1, in μB | Bader charges likewise", "nearest_atoms": ["Ca1 | -1.33 -1.33 0.25 | -0.01 0.12 -0.10 | 0.00 0.00 | 1.57 1.58", "La1 | 1.33 1.33 -0.25 | 0.10 0.07 -0.04 | 0.00 0.06 | 2.21 2.19", "O1 | 0.72 -1.99 0.32 | -0.05 -0.05 0.04 | 0.00 0.00 | -1.38 -1.37", "O2 | -1.03 0.50 -0.88 | 0.34 0.19 0.17 | 0.00 0.53 | -0.74 -1.01", "O3 | -2.56 -2.74 1.36 | 0.04 0.03 -0.03 | 0.00 0.00 | -1.40 -1.40", "O4 | 0.35 3.22 0.40 | 0.04 0.06 -0.01 | 0.00 0.00 | -1.35 -1.35", "O5 | -2.06 -2.59 -1.45 | 0.01 -0.02 0.00 | 0.00 0.00 | -1.41 -1.41", "O6 | -0.34 -0.17 1.93 | -0.09 -0.12 0.12 | 0.00 0.00 | -1.38 -1.36", "O7 | 2.43 -0.03 1.21 | -0.02 -0.01 0.01 | 0.00 0.00 | -1.39 -1.40", "O8 | 0.80 2.20 -2.40 | 0.00 0.01 -0.04 | 0.00 0.01 | -1.35 -1.35", "O9 | -2.96 0.14 1.16 | -0.02 0.01 0.00 | 0.00 0.00 | -1.41 -1.41", "O10 | 2.76 -0.12 -1.57 | 0.03 -0.01 -0.02 | 0.00 0.00 | -1.40 -1.40", "O11 | 2.73 2.62 1.36 | 0.04 0.02 0.01 | 0.00 0.01 | -1.40 -1.40", "O12 | 3.17 2.69 -1.37 | 0.04 0.02 -0.03 | 0.00 0.01 | -1.40 -1.40", "O13 | -2.29 0.18 -1.55 | -0.23 -0.07 -0.12 | 0.00 0.35 | -0.78 -1.18", "Hf1 | -3.49 1.61 -0.29 | 0.03 -0.06 -0.05 | 0.00 0.00 | 2.76 2.77", "Hf2 | -3.10 -1.57 -3.01 | 0.00 0.06 0.04 | 0.00 0.02 | 2.75 2.75"]}, "curves_in_HSE06": {"columns": "x | Q in u½Å | the cell's energy in eV above its own minimum, of Ca_Hf–La_Hf(-1) | of Ca_Hf–La_Hf(-2). Brackets mark a point that the curve leaves out, as one charge's electrons are changing their state there or before it, and a dash one that wasn't obtained.", "points": ["-0.48 | -1.96 | 2.664 | –", "-0.38 | -1.55 | 1.449 | –", "-0.27 | -1.10 | 0.629 | –", "-0.18 | -0.75 | 0.265 | (4.722)", "0.00 | 0.00 | 0.000 | 3.902", "0.25 | 1.03 | 0.304 | 1.941", "0.50 | 2.05 | 0.913 | 0.737", "0.75 | 3.08 | 1.479 | 0.160", "1.00 | 4.11 | 1.831 | 0.000", "1.23 | 5.04 | (2.018) | 0.104", "1.55 | 6.39 | (2.298) | 0.549", "1.92 | 7.90 | – | 1.427", "2.24 | 9.21 | – | 2.685"]}, "host_crystal": {"primitive_cell_Å": ["5.1136 0.0000 -0.0068", "0.0000 5.1816 0.0000", "-0.8647 0.0000 5.2237"], "supercell_matrix": [[-1, 2, -1], [1, 2, 1], [2, -1, -1]], "nearest_image_Å": 12.4, "means_over_directions_in_r²SCAN": {"optical_permittivity": 4.55, "static_permittivity": 17.6, "mean_longitudinal_optical_phonon_meV": 83}, "masses_of_one_band_and_valley_in_HSE06": {"electron": {"density_of_states": 1.6, "harmonic_mean": 1.3}, "hole": {"density_of_states": 3.1, "harmonic_mean": 2.7}}}, "notes_on_the_results": {"notes_with_values_in_HSE06_unless_they_name_another_method": ["This Ca_Hf–La_Hf(-1) lies 0.51 eV above the lowest that was found at that charge, and so is metastable. The level between the two charges' lowest states is at 2.09 eV from the valence band's edge.", "At the other charge's structure Ca_Hf–La_Hf(-1) has a lower electronic state than the one whose values are given: by 0.56 eV in HSE06 (net spin 2 μB), 0.66 eV in DD-r²SCAN (net spin 0 μB), 0.67 eV in HISS (net spin 2 μB) and 0.38 eV in r²SCAN (net spin 2 μB).", "Ca_Hf–La_Hf(-2) is never the lowest charge (a negative U), by at least 0.28 eV: -1 and -3 are equal at 1.81 eV from the valence band's edge."]}, "run_times": ["HSE06 relaxation and search for lower electronic states in our DFT code, 4 runs (144 atoms): 30 to 57 s each on one H100.", "HSE06 in our DFT code: both charges' relaxations, the points of both curves, and the searches for lower electronic states (144 atoms): 251 s on one H100.", "HSE06 relaxation of the perfect supercell, and band edges in the primitive cell, in our DFT code (144 atoms): 19 s on one H200.", "HSE06 electron–phonon couplings with the band edges in our DFT code (144 atoms): 66 s on one H100.", "DD-r²SCAN in our DFT code: both charges' relaxations, the points of both curves, and the searches for lower electronic states (144 atoms): 320 s on one H100.", "DD-r²SCAN relaxation of the perfect supercell, and band edges in the primitive cell, in our DFT code (144 atoms): 17 s on one H200.", "HISS in our DFT code: both charges' relaxations, the points of both curves, and the searches for lower electronic states (144 atoms): 311 s on one H100.", "HISS relaxation of the perfect supercell, and band edges in the primitive cell, in our DFT code (144 atoms): 49 s on one H200.", "r²SCAN in our DFT code: both charges' relaxations, the points of both curves, and the searches for lower electronic states (144 atoms): 1,096 s on 32 vCPUs (Intel Xeon 6975P-C).", "r²SCAN relaxation of the perfect supercell, and band edges in the primitive cell, in our DFT code (144 atoms): 20 s on 32 vCPUs (AMD EPYC)."]}